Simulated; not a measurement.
{"formula": "CsCl", "space_group": "Pm-3m", "property": "sound speeds, the Debye temperature, and rough estimates of the thermal conductivity", "method": {"name": "Christoffel's equation for sound, starting from the crystal as relaxed in r²SCAN", "program": "dft", "run_in": "r²SCAN", "by_quantity": ["Debye temperature, longitudinal speed of sound, transverse speed of sound: r²SCAN, from the elastic constants"], "in_general": "The elastic constants, from strained cells in the ground state's own method, give the speeds and the Debye temperature. Cahill's model gives the conductivity of a glass, and Slack's formula a rough one for the crystal, with no scattering calculated and the anharmonicity guessed from Poisson's ratio. In our test on 51 measured crystals, with r²SCAN's elastic constants, Slack's was typically off by a factor of 2.6, either way. The ground state's own program gives the stresses. Our own scripts fit the elastic constants to them, and apply the published formulas."}, "values": {"longitudinal_sound_speed_of_a_polycrystal_in_km/s": 2.88, "shear_sound_speed_of_a_polycrystal_in_km/s": 1.65, "Debye_mean_of_the_sound_speeds_in_km/s": 1.83, "highest_sound_speed_in_any_direction_in_km/s": 3.07, "lowest_sound_speed_in_any_direction_in_km/s": 1.51, "acoustic_impedance_of_a_polycrystal_in_MRayl": 11.3, "Debye_temperature_from_the_elastic_constants_in_K": 166, "least_lattice_thermal_conductivity_at_300_K_by_Cahill's_model_in_W/(m_K)": 0.31, "lattice_thermal_conductivity_at_300_K_by_Slack's_formula_in_W/(m_K)": 3.6}, "structure": {"cell": {"a": 4.14}, "sites": [["Cs", "1a", 0, 0, 0], ["Cl", "1b", 0.5, 0.5, 0.5]], "relaxed_in": "r²SCAN", "starting_structure": "a measured one from the Crystallography Open Database"}, "notes_on_the_results": {"notes": ["Sound, from the elastic constants by the DFT code's r²SCAN: in a polycrystal 2.88 km/s lengthwise and 1.65 in shear, from a bulk modulus of 18.3 GPa, a shear modulus of 10.8 GPa and a density of 3.94 g/cm³. Its acoustic impedance is 11.3 MRayl.", "The three waves' speeds in km/s are 3.07, 1.51 and 1.51 along a. Over all directions they range from 1.51 to 3.07.", "Debye temperature: 166 K, from a mean speed of 1.83 km/s, which is over the single crystal's directions and weights the slowest waves most.", "Cahill's model gives 0.31 W/(m K) at 300 K for the conductivity that its lattice would have as a glass, which is roughly the least that it could have.", "Slack's formula gives 3.6 W/(m K) at 300 K, for 2 atoms in the primitive cell and a Grüneisen parameter of 1.52, which is only guessed from Poisson's ratio, 0.25. No scattering of phonons was calculated."]}, "run_times": {"this_calculation": ["r²SCAN relaxation in a fixed cell for the elastic constants, 2 runs (2 atoms, 256 k-points, 1 step): 7 s each on 4 vCPUs (Intel Xeon)."]}}